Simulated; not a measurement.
{"formula": "InVSbF6", "space_group": "P3", "property": "relaxed structure and formation energy", "method": {"name": "r²SCAN+U+rVV10 (U = 1 eV on V)", "program": "dft", "known_error": "On oxides and halides with a U in our tests, it missed measured formation enthalpies by 0.03 eV per atom and volumes by 2% on average; but in 131 F-rich crystals, r²SCAN+rVV10, mostly without a U, made every volume smaller than the measured one, by 6% on average. Its competing phases and elements may have used any of our builds. Put on one zero, their energies agreed within 0.13 meV per atom in nine of ten, but about one magnetic run in fifty ended in another state."}, "notes": ["A learned potential took the relaxation's first steps, and DFT finished it. No distortion of lower symmetry was looked for, except any that an order of spins or orbitals brings, so the crystal may be unstable against one.", "The values with spin–orbit coupling rest on a further run, with no atom moved and the spins started along c. All the others leave it out.", "The hull is built from a list of measured and predicted phases of these elements, in the same method. Most of those were relaxed by a learned potential and then loosely by DFT, which in a few left the potential's cell as it was.", "The energies of the metals with a U, and of O₂, F₂ and Cl₂, each have a shift that is fitted to measured formation enthalpies.", "In our tests on fluorides of Cr and Co, the method favoured the metal's higher valence by about 0.2 eV per metal atom, which bears on the energy above the hull.", "A label such as F1 counts that element's sites, in the structure's order.", "The formation energy is relative to fcc In, V's fitted energy, rhombohedral Sb and F₂'s fitted energy.", "Our list of phases has no other structure of this formula, so none was compared.", "In our tests on five chlorides and bromides, the gap in r²SCAN with a U was up to 1.5 eV too narrow. We have tested no fluoride, whose gap may be several eV too narrow.", "With spin–orbit coupling a gap in r²SCAN+U+rVV10 is usually too narrow, so it needn't be nearer the real one than the gap without.", "r²SCAN+U+rVV10 can choose the wrong magnetic order, or give one to a crystal that really has none."], "caution": "Some of these results are doubtful; see the notes after them.", "values": {"formation_energy_eV_per_atom": -2.422, "energy_above_hull_meV_per_atom": 248, "band_gap_eV": 1.85, "gap_is_direct": false, "least_direct_gap_eV": 1.96, "density_g_per_cm3": 4.59, "volume_Å3_per_atom": 16.15, "magnetic_order": "ferromagnetic", "kind_of_order_is_decided_in_this_method": false, "net_moment_μB_per_formula_unit": 3.0, "formation_energy_with_spin_orbit_eV_per_atom": -2.415, "band_gap_with_spin_orbit_eV": 1.73, "dimensions_of_bonding": 2, "is_polar": true, "nearest_neighbours_Å": {"Sb–F": 2.03, "V–F": 2.04, "In–F": 2.44}, "neighbours": {"In": "6 F (3 at 2.44 and 3 at 2.88 Å)", "V": "6 F (3 at 2.04 and 3 at 2.14 Å) [VF₆ octahedron, angles 74 to 103°]", "Sb": "6 F (3 at 2.03 and 3 at 2.42 Å)", "F1": "1 V at 2.04 Å, 1 Sb at 2.42 Å and 1 In at 2.44 Å", "F2": "1 Sb at 2.03 Å, 1 V at 2.14 Å (Sb–F–V 109°) and 1 In at 2.88 Å"}, "shortest_distances_of_other_pairs_Å": {"V–Sb": 3.41}, "lowest_mixture_of_other_formulas": [{"formula": "InF3", "space_group": "Pnma", "share_of_atoms": 0.444, "formation_energy_eV_per_atom": -2.819, "structure_is_by_analogy": true}, {"formula": "VF3", "space_group": "R-3c", "share_of_atoms": 0.444, "formation_energy_eV_per_atom": -3.19, "structure_is_from": "the Materials Project"}, {"formula": "Sb", "share_of_atoms": 0.111}], "energy_above_that_mixture_meV_per_atom": 248}, "structure": {"cell": {"a": 5.854, "c": 4.896}, "sites": [["In", "1a", 0, 0, 0], ["V", "1b", "1/3", "2/3", 0.5442], ["Sb", "1c", "2/3", "1/3", 0.4582], ["F", "3d", 0.0687, 0.7336, 0.3378], ["F", "3d", 0.4564, 0.0412, 0.7321]], "relaxed_in": "r²SCAN+U+rVV10 (U = 1 eV on V)", "before_relaxation": {"source": "a calculated one from the Alexandria database", "space_group": "P3", "cell": {"a": 5.929, "c": 5.498}, "sites": [["In", "1a", 0, 0, 0], ["V", "1b", "1/3", "2/3", 0.4989], ["Sb", "1c", "2/3", "1/3", 0.4428], ["F", "3d", 0.0534, 0.7119, 0.3059], ["F", "3d", 0.4384, 0.0335, 0.6821]]}}, "notes_on_the_results": {"notes": ["Another state ties with parallel spins, which are shown by convention.", "The lowest orders that were compared lie within 1 meV per magnetic atom of each other, so in this method the crystal would order only below about 10 K, if at all, unless other pairs of spins couple more strongly.", "Through its 6 F, In shares corners with 6 V and 6 Sb. Through its 6 F, V shares edges with 3 Sb, and corners with 6 In. Through its 6 F, Sb shares edges with 3 V, and corners with 6 In.", "The strongest bonds, judged by their lengths, form layers, and the shortest contact between those is In–F at 2.88 Å.", "The InF₃ in the mixture lies 9 meV per atom below a measured form, which is in space group R-3c (COD 1535574).", "The magnetic order is undecided, since the lowest states are too close to rank with confidence.", "The gap depends on the order: in r²SCAN+U+rVV10 and on the same k-points, another state, with opposed spins and no net moment, has a gap that is 0.11 eV wider.", "Occupations of the d shells' natural orbitals, out of 1 for each spin, with U = 1 eV on V: V, majority 0.99 × 2, 0.98, 0.11 × 2 and minority 0.10 × 2, 0.03 × 3.", "The band gap is indirect, from A to a point near k = (0.33, 0.33, 0.02). Both edges of the gap belong to the majority spin. The least direct gap within one spin lies at a point near k = (0.33, 0.33, 0.02). Here k is in the reciprocal axes of the conventional cell."]}, "run_times": {"relaxation_and_ground_state": ["The learned potential PET-OMat, first guess at the structure, which DFT may not use (9 atoms): 8 s on 4 vCPUs (Intel Xeon).", "r²SCAN+U+rVV10 single point, 5 runs (spin-polarised): from 9 s (9 atoms, 4×4×4 k-mesh, light settings) to 21 s (9 atoms, 150 k-points, light settings) on 4 vCPUs (AMD EPYC), summing to 68 s.", "r²SCAN+U+rVV10 single point, 5 runs (18 atoms, spin-polarised, light settings): from 8 s (75 k-points) to 16 s (72 k-points) on 16 vCPUs (AMD EPYC), summing to 65 s.", "r²SCAN+U+rVV10 relaxation, 5 runs (spin-polarised): from 7 s (9 atoms, 80 k-points, 2 steps) to 23 s (18 atoms, 196 k-points, 2 steps) on 16 vCPUs (AMD EPYC), summing to 77 s.", "r²SCAN+U+rVV10 single point (9 atoms, 4×4×4 k-mesh, light settings): 15 s on 4 vCPUs (AMD EPYC).", "r²SCAN+U+rVV10 single point with band energies, 2 runs (9 atoms, 392 k-points, spin-polarised): 13 s (bands at 11 k-points) and 17 s (bands at 76 k-points) on 16 vCPUs (AMD EPYC).", "r²SCAN+U+rVV10 single point with band energies (9 atoms, 4×4×4 k-mesh, bands at 13 k-points, spin-polarised): 10 s on 4 vCPUs (AMD EPYC).", "r²SCAN+U+rVV10+SOC single point with band energies, 2 runs (9 atoms, 4×4×4 k-mesh): 40 s (bands at 13 k-points) and 2.0 min (with a search for the band edges over many further k-points) on 16 vCPUs (AMD EPYC).", "Together these used 95 vCPU-minutes."]}}